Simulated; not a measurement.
{"formula": "Cu2O(AsO4)", "space_group": "Pc", "property": "electric field gradients and quadrupole couplings", "method": {"name": "r²SCAN", "program": "dft", "known_error": "In our tests on 74 crystals, none a known magnet or with a U, 83 quadrupole couplings lay typically 10% from the measured ones, but small ones can be far off, and in four salts with nearly degenerate d orbitals Fe's Mössbauer splittings were mostly 1.6 to 3 times too large."}, "notes": ["The gradients are for atoms at rest. Vzz is the tensor's principal value of largest size. A coupling is the size of eQVzz/h, for the isotope's tabulated quadrupole moment Q (Stone, IAEA, INDC(NDS)-0833, 2021). A site's number counts its element's sites in the structure's order.", "The gradients are those of the magnetic state, whose order, uneven filling of the orbitals or slight distortion can give a site a gradient or an asymmetry that the structure's symmetry forbids. Where it makes a site's atoms differ, the largest is given. An NQR line leaves out the hyperfine field of that order, which would split it.", "The remaining notes are on the crystal's structure and ground state.", "r²SCAN can choose the wrong magnetic order, or give one to a crystal that really has none."], "caution": "Some of these results are doubtful; see the notes after them.", "values": {"sites": {"Cu1": {"Vzz_1e21_V_per_m2": -16.9, "asymmetry": 0.74, "Vzz_axis": "at 88° to its shortest bond (to O)", "isotope": "63Cu", "quadrupole_coupling_size_MHz": 90.1, "highest_NQR_line_MHz": 48.9}, "Cu2": {"Vzz_1e21_V_per_m2": -0.87, "asymmetry": 0.4, "Vzz_axis": "at 67° to its shortest bond (to O)", "isotope": "63Cu", "quadrupole_coupling_size_MHz": 4.64, "highest_NQR_line_MHz": 2.38}, "Cu3": {"Vzz_1e21_V_per_m2": -20.4, "asymmetry": 0.12, "Vzz_axis": "at 89° to its shortest bond (to O)", "isotope": "63Cu", "quadrupole_coupling_size_MHz": 109, "highest_NQR_line_MHz": 54.5}, "Cu4": {"Vzz_1e21_V_per_m2": -12.2, "asymmetry": 0.76, "Vzz_axis": "at 87° to its shortest bond (to O)", "isotope": "63Cu", "quadrupole_coupling_size_MHz": 64.7, "highest_NQR_line_MHz": 35.4}, "As1": {"Vzz_1e21_V_per_m2": 6.7, "asymmetry": 0.68, "isotope": "75As", "quadrupole_coupling_size_MHz": 50.4, "highest_NQR_line_MHz": 27.1}, "As2": {"Vzz_1e21_V_per_m2": -8.42, "asymmetry": 0.82, "isotope": "75As", "quadrupole_coupling_size_MHz": 63.3, "highest_NQR_line_MHz": 35.0}, "O1": {"Vzz_1e21_V_per_m2": -16.5, "asymmetry": 0.2, "isotope": "17O", "quadrupole_coupling_size_MHz": 10.2, "highest_NQR_line_MHz": 3.05}, "O2": {"Vzz_1e21_V_per_m2": -12.5, "asymmetry": 0.98, "isotope": "17O", "quadrupole_coupling_size_MHz": 7.74, "highest_NQR_line_MHz": 2.05}, "O3": {"Vzz_1e21_V_per_m2": 13.9, "asymmetry": 0.61, "isotope": "17O", "quadrupole_coupling_size_MHz": 8.6, "highest_NQR_line_MHz": 2.43}, "O4": {"Vzz_1e21_V_per_m2": -15.5, "asymmetry": 0.33, "isotope": "17O", "quadrupole_coupling_size_MHz": 9.59, "highest_NQR_line_MHz": 2.82}, "O5": {"Vzz_1e21_V_per_m2": 13.6, "asymmetry": 0.43, "isotope": "17O", "quadrupole_coupling_size_MHz": 8.44, "highest_NQR_line_MHz": 2.45}, "O6": {"Vzz_1e21_V_per_m2": 11.4, "asymmetry": 0.99, "isotope": "17O", "quadrupole_coupling_size_MHz": 7.07, "highest_NQR_line_MHz": 1.87}, "O7": {"Vzz_1e21_V_per_m2": 11.6, "asymmetry": 0.93, "isotope": "17O", "quadrupole_coupling_size_MHz": 7.2, "highest_NQR_line_MHz": 1.93}, "O8": {"Vzz_1e21_V_per_m2": 12.0, "asymmetry": 0.87, "isotope": "17O", "quadrupole_coupling_size_MHz": 7.42, "highest_NQR_line_MHz": 2.0}, "O9": {"Vzz_1e21_V_per_m2": 11.5, "asymmetry": 0.85, "isotope": "17O", "quadrupole_coupling_size_MHz": 7.09, "highest_NQR_line_MHz": 1.92}, "O10": {"Vzz_1e21_V_per_m2": -13.8, "asymmetry": 0.69, "isotope": "17O", "quadrupole_coupling_size_MHz": 8.52, "highest_NQR_line_MHz": 2.37}}}, "structure": {"cell": {"a": 5.791, "b": 8.441, "c": 9.88, "beta": 125.33}, "sites": [["Cu", "2a", 0, 0.1374, 0], ["Cu", "2a", 0.064, 0.2587, 0.3542], ["Cu", "2a", 0.5583, 0.247, 0.3574], ["Cu", "2a", 0.6396, 0.358, 0.7089], ["As", "2a", 0.0337, 0.4937, 0.0958], ["As", "2a", 0.5883, 0.0013, 0.6139], ["O", "2a", 0.1888, 0.1825, 0.2233], ["O", "2a", 0.2392, 0.0382, 0.5249], ["O", "2a", 0.382, 0.4782, 0.1844], ["O", "2a", 0.444, 0.3243, 0.4836], ["O", "2a", 0.6669, 0.0095, 0.9778], ["O", "2a", 0.6743, 0.1747, 0.2218], ["O", "2a", 0.797, 0.1442, 0.7584], ["O", "2a", 0.8416, 0.3527, 0.948], ["O", "2a", 0.9347, 0.3251, 0.4979], ["O", "2a", 0.9447, 0.4778, 0.2318]], "relaxed_in": "r²SCAN", "starting_structure": "a calculated one from the Materials Project"}, "ground_state": {"method": "r²SCAN", "program": "dft", "energy_above_hull_meV_per_atom": 36, "magnetic_order": "antiferromagnetic"}, "notes_on_the_results": {"notes": ["By Löwdin's projections, Cu1's d orbitals hold 9.21 electrons, and dxy + dx²−y² − (dxz + dyz)/2 − dz² is −0.59, with z along the axis of Vzz; Cu3's d orbitals hold 9.16 electrons, and dxy + dx²−y² − (dxz + dyz)/2 − dz² is −0.69, with z along the axis of Vzz; Cu4's d orbitals hold 9.19 electrons, and dxy + dx²−y² − (dxz + dyz)/2 − dz² is −0.53, with z along the axis of Vzz. These counts move charge from anions to cations, so they compare only between sites with like neighbours, and to about 0.03 electron. A positive imbalance makes Vzz more positive, but uneven p orbitals, which aren't counted, often outweigh it.", "Where the asymmetry is near 1, Vzz's sign and axis say little.", "The remaining notes are on the crystal's structure and ground state.", "The crystal's relaxation began in space group P2_1/c with 32 atoms in the primitive cell, and didn't keep that symmetry.", "Without a U, the gap in r²SCAN of a compound with moments on an open d shell can be several times too narrow."]}, "run_times": {"this_property": ["r²SCAN single point with electric field gradients, 2 runs (32 atoms, spin-polarised): 7.1 min (144 k-points) and 12 min (240 k-points) on 16 vCPUs (AMD EPYC).", "r²SCAN single point (32 atoms, 240 k-points, spin-polarised): 13 min on 16 vCPUs (AMD EPYC).", "Together these used 8.6 vCPU-hours."]}}